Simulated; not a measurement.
{"formula": "Cr2SiO4", "space_group": "Fddd", "property": "the thermal expansion, the Grüneisen parameter, and the volume and bulk modulus when warm", "method": {"name": "quasi-harmonic phonons, starting from the crystal as relaxed in r²SCAN+U (U = 1 eV on Cr)", "program": "The DFT code; the learned potential PET-OMat; the learned potential PET-MAD", "settings": {"functional": "PBEsol", "axes": false}, "run_in": "PBEsol", "by_quantity": ["bulk modulus: PBEsol, Reuss's bound at 300 K, on the crystal relaxed again in that", "Grüneisen parameter: PBEsol, quasi-harmonic to first order, at 300 K, on the crystal relaxed again in that", "heat capacity: PBEsol, quasi-harmonic to first order, at constant pressure, with the electrons' part, if any, at 300 K, on the crystal relaxed again in that", "linear thermal expansion: PBEsol, quasi-harmonic to first order, at 300 K, on the crystal relaxed again in that; a mean over directions", "mean linear thermal expansion: PBEsol, quasi-harmonic to first order, on the crystal relaxed again in that; a mean over directions"], "in_general": "Phonons at a few wavevectors are calculated with the crystal pulled and pushed, after relaxing it in the chosen functional. Grüneisen's relation gives the expansion, at the volume of 0 K. Further anharmonicity and magnetic disorder are left out. For 50 simple crystals at 300 K, PBEsol and r²SCAN were typically 5–10% off measurement, and one time in ten a quarter off (Adachi, 2009; Corruccini and Gniewek, 1961; others). The DFT code gives the forces and stresses. Our own scripts take the compliance and the phonons by finite differences, and sum over the modes. Learned potentials, on structures that they relaxed, usually guide the choice of wavevectors and swelling.", "caveats": ["Those differ slightly, which adds to the error of any difference between the runs, and can by itself fail a check.", "This first-order formula was chosen here over the full quasi-harmonic one because it matched measured expansions better, and this crystal may have been among those compared."]}, "values": {"mean_linear_thermal_expansion_at_300_K_by_PBEsol_in_10⁻⁶/K": 5.7, "mean_linear_thermal_expansion_from_300_to_1000_K_by_PBEsol_in_10⁻⁶/K": 7.2, "mean_Grüneisen_parameter_at_300_K_by_PBEsol": 0.58, "thermal_pressure_coefficient_at_300_K_by_PBEsol_in_MPa/K": 1.59, "Reuss_bulk_modulus_at_300_K_by_PBEsol_in_GPa": "91.7 (and 98.1 at 0 K without vibrations)", "heat_capacity_at_constant_pressure_at_300_K_by_PBEsol_in_J/(K·mol_of_atoms)": 17.5, "volume_at_300_K_with_vibrations_by_PBEsol_in_Å³_per_atom": "10.68 (and 10.57 without them)", "mean_linear_thermal_expansion_at_300_K_in_the_full_quasi-harmonic_approximation_by_PBEsol_in_10⁻⁶/K": 5.8, "share_of_the_positive_part_of_the_expansion_at_300_K_that_modes_with_a_negative_Grüneisen_parameter_cancel_by_PBEsol_in_%": 10}, "structure": {"origin_choice": 2, "cell": {"a": 5.686, "b": 9.687, "c": 11.179}, "sites": [["Cr", "16f", 0.125, 0.4827, 0.125], ["Si", "8a", 0.125, 0.125, 0.125], ["O", "32h", 0.0434, 0.2706, 0.4509]], "relaxed_in": "r²SCAN+U (U = 1 eV on Cr)", "starting_structure": "a measured one from the Crystallography Open Database"}, "notes_on_the_results": {"notes": ["Thermal expansion, quasi-harmonic to first order, in the DFT code with PBEsol, after relaxing the crystal again in that method, to 10.57 Å³ per atom. Its largest moment there is 1.55 μB, where r²SCAN+U gave 2.99. The phonons are frozen waves at 3 special wavevectors, in supercells of up to 56 atoms, with the crystal pulled and pushed by up to 0.8%. As a check, a set that samples the zone more coarsely (one special wavevector, in a supercell of 28 atoms) gives a mean coefficient of 5.4 × 10⁻⁶/K and a mean Grüneisen parameter of 0.55. Both sets were chosen from the lattice alone, since none of the learned potentials could guide the choice.", "At 300 K the mean linear coefficient is 5.7 × 10⁻⁶/K. The mean coefficient is 1.7 at 100 K, 4.3 at 200 K, 6.5 at 400 K, 7.0 at 500 K, 7.5 at 700 K, 7.8 at 1000 K and 7.9 at 1300 K, and averages 7.2 from 300 to 1000 K. The modes and the stiffness are kept as at 0 K, so a real crystal's coefficient usually rises further when hot.", "At 300 K the coefficient is the mean Grüneisen parameter, 0.58, times the heat capacity, 2.72 J/(K cm³), over three times the bulk modulus, 93.3 GPa by Reuss's bound, all at the volume that zero-point motion gives at 0 K. The first two multiply to the thermal pressure coefficient, by which the pressure rises at fixed volume: 1.59 MPa/K. The full quasi-harmonic approximation, which lets the crystal soften as it swells and here, as a simplification, takes each frequency as a straight line in the strain, gives 5.8 × 10⁻⁶/K, and in insulators tends to overshoot.", "The lowest third of the modes, at 191 cm⁻¹ on average and with 50% of their kinetic energy on Cr, have a Grüneisen parameter of 0.48, and add 2.0 × 10⁻⁶/K to the mean coefficient. For the middle third (373 cm⁻¹, 60% on O) those are 0.77 and 2.8, and for the highest (741 cm⁻¹, 70% on O) 0.46 and 0.9. In the coarser set of wavevectors the parameters differ from these by up to 0.04, and the frequencies by up to 3%. Modes with a negative Grüneisen parameter cancel 10% of what the rest adds. In the coarser set that share is 10%.", "Zero-point motion changes the static crystal's volume by +0.77%, and warming to 300 K by a further +0.26%, which makes 10.68 Å³ per atom. That takes the bulk modulus from the static crystal's 98.1 GPa to 91.7. The heat capacity at 300 K is 17.5 J/(K·mol of atoms) at constant volume, and 17.5 at constant pressure.", "The calculated modes' frequencies follow, in cm⁻¹ at the volume of 0 K, with each one's Grüneisen parameter under an even pressure in brackets. At q = (0, 0, 1/2), which stands for 25.0% of the zone: 64 (−0.76), 64 (0.35), 127 (−1.91), 130 (0.95), 168 (−1.38), 169 (0.01), 196 (0.43), 197 (0.31), 208 (−0.06), 210 (1.06), 226 (0.06), 232 (0.98), 271 (2.26), 273 (0.70), 288 (2.00), 297 (0.39), 298 (0.97), 306 (0.36), 350 (1.24), 365 (1.14), 379 (0.73), 400 (0.46), 414 (1.20), 415 (0.47), 419 (0.15), 426 (0.53), 467 (0.21), 498 (0.17), 506 (0.26), 507 (0.44), 512 (0.36), 520 (0.73), 536 (0.25), 562 (0.42), 861 (0.62), 881 (0.66), 887 (0.55), 898 (0.79), 902 (0.68), 919 (0.61), 926 (0.65), 929 (0.69). At q = (1/2, 1/2, 0), which stands for 50.0% of the zone: 116 (−0.28), 118 (0.38), 136 (−1.46), 144 (0.56), 162 (0.36), 177 (0.76), 187 (0.78), 203 (0.17), 223 (0.47), 234 (0.50), 245 (0.64), 250 (1.71), 260 (0.90), 273 (1.29), 285 (1.74), 290 (0.90), 293 (0.65), 320 (0.89), 341 (0.51), 356 (0.73), 371 (0.68), 384 (0.69), 390 (0.67), 391 (0.91), 420 (0.56), 430 (0.48), 461 (0.31), 463 (0.27), 480 (0.30), 500 (0.21), 526 (0.52), 544 (0.49), 577 (0.29), 587 (0.20), 847 (0.74), 857 (0.73), 880 (0.56), 881 (0.53), 905 (0.75), 908 (0.73), 919 (0.66), 988 (0.56). At q = (0, 1, 1/2), which stands for 25.0% of the zone: 2 × 105 (1.54), 2 × 131 (0.41), 2 × 165 (0.46), 2 × 211 (0.61), 2 × 222 (1.58), 2 × 244 (0.46), 2 × 276 (0.37), 2 × 284 (1.04), 2 × 286 (2.31), 2 × 333 (0.67), 2 × 392 (0.61), 2 × 415 (0.40), 2 × 435 (0.68), 2 × 463 (0.19), 2 × 496 (0.26), 2 × 528 (0.25), 2 × 551 (0.49), 2 × 844 (0.73), 2 × 878 (0.51), 2 × 911 (0.71), 2 × 951 (0.65). Here q is in the reciprocal axes of the conventional cell.", "In DFT the crystal is stable at the wavevectors that were calculated, at the volume that it has at rest. But in the learned potential PET-OMat, which relaxes the structure in place of DFT, the crystal doesn't keep its structure. None of the distortions that DFT tried, frozen in with nothing relaxed, lowers its energy noticeably. If it has a very soft mode after all, DFT's wavevectors miss what that adds. Left out are defects, melting and other changes of phase, and any anharmonicity beyond the modes' shift with strain. The spins keep their order at 0 K, so what its loss does to the volume, which makes Invar and other magnets shrink, is left out too."]}, "run_times": {"this_calculation": ["PBEsol single point (14 atoms, 63 k-points, spin-polarised): 16 s on 4 vCPUs (Intel Xeon).", "PBEsol relaxation (14 atoms, 63 k-points, spin-polarised, 14 steps): 4.5 min on 4 vCPUs (Intel Xeon).", "PBEsol single point, 28 runs (14 atoms, spin-polarised): from 13 s (189 k-points) to 32 s (256 k-points) on 4 vCPUs, summing to 9.1 min.", "PBEsol single point, 175 runs (spin-polarised): from 9 s (14 atoms, 256 k-points) to 2.7 min (56 atoms, 48 k-points) on 16 vCPUs, summing to 2.6 h.", "The learned potential PET-OMat, relaxation (14 atoms): 9 s on 4 vCPUs (Intel Xeon).", "The learned potential PET-OMat, search for soft phonons and shears in small supercells, with nothing relaxed (14-atom unit cell, 5 irreducible q-points): 20 s on 4 vCPUs (Intel Xeon).", "The learned potential PET-MAD, search for soft phonons and shears in small supercells, with nothing relaxed (14-atom unit cell, 5 irreducible q-points): 26 s on 4 vCPUs (Intel Xeon).", "Together these used 43 vCPU-hours."]}}